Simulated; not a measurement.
{"material": "perovskite SrTiO₃ with 1 La for Sr and 1 Al for Ti in 4 formula units, in the lowest arrangement found, as a (110) film at 0% biaxial strain", "wanted": "its permittivity, soft modes and gap, as a capacitor's dielectric", "series": ["perovskite SrTiO₃ with 1 La for Sr and 1 Al for Ti in 4 formula units, in the lowest arrangement found, as a (hkl) film at 0% biaxial strain: the film's plane changes", "perovskite SrTiO₃ with 1 La for Sr and 1 Al for Ti in 4 formula units, in the lowest arrangement found, as a (110) film under biaxial strain: the strain changes"], "method": "Plane-wave PAW DFT in VASP 6.6.1 (a patched build, r10), at 0 K and without spin, in a neutral periodic cell, Sr₃LaTi₃AlO₁₂. It has a cutoff of 600 eV, mostly the GW potentials, a correction for Pulay stress, and 16 k-points, moved a quarter of a step off Γ. The learned potential PET-MAD searched for distortions from 33 shaken starts, and PBEsol relaxed its lowest minimum. As the cell repeats, its added La and Al atoms form endless rows of sites under 4 Å apart. Each functional relaxed the atoms and the lattice itself, and went on downhill wherever a vibration at Γ was unstable, alone or with a strain, whose stiffness was taken from the learned potential. So only distortions with this cell's period were tried. The film is a bulk cell with no surfaces, which can stretch and shear out of its plane. Its strain is counted from the stress-free cell's lattice in the same functional, made cubic at its own volume, and is positive in tension. Force constants are by central differences: along all 57 directions in PBEsol, and along the soft and polar ones (13 in r²SCAN+rVV10 and 15 in the LDA) in the others, with PBEsol's between the rest. Optical permittivities and Born charges are by perturbation theory, which VASP doesn't have for meta-GGAs. So each permittivity that is labelled r²SCAN+rVV10 has that functional's structure and forces, but PBEsol's optical part and Born charges on that structure. For fields of 1 MV/cm, the atoms are relaxed at fixed strain under the field's forces on their zero-field Born charges, with the symmetry that the field leaves. Gaps are on a finer mesh through Γ. A hybrid's is for the r²SCAN+rVV10 structure, as PBEsol's gap there plus the hybrid's change from it on a coarse mesh. The dielectric-dependent hybrid is PBE0 with its share of exact exchange set to 1 over PBEsol's mean optical permittivity there.", "definitions": "Permittivities are relative and at fixed strain, for one domain with classical ions at 0 K, and have no part from moving walls, hopping defects or carriers. a, b and c are the conventional axes of the ideal perovskite structure, as this cell deforms them. Where it shears them, values along a, b and c are along the three perpendicular directions that lie nearest to them. A mean is a third of the trace. A numerical range is for every force constant being 0.1 eV/Å² stiffer or softer, and a permittivity is given as over a value where a direction that carries a dipole is too flat to resolve. The permittivity between two fields is the change in electric displacement over the change in field, each applied to the relaxed cell. An axis's soft mode is the lowest transverse vibration that gives at least a tenth of the ions' permittivity along it, or else the one that gives most. Where several give about a tenth, a slight change in the forces can change which that is. Even with no strain, a film's plane can split equal vibrations, and so their share. A negative frequency is an imaginary one. A polar distortion is one that allows a polarisation which the ions on their ideal sites wouldn't, and may be only a dopant's off-centring. Shifts are from the nearest ideal sites, less the anions' mean shift. Their polarisation has no part from the electrons, and includes that of the atoms that move around a dopant or vacancy, which isn't ferroelectricity. Space groups hold within 0.012 Å, and coordinations are Hoppe's effective ones. A cell's framework is the bonds of the cations on Ti's sites, up to 1.3 times each one's mean length. The cell counts as its phase while it keeps most of the ideal framework's bonds, gains few others, and keeps roughly its shape, so it may be tilted, distorted, or rebuilt around a dopant.", "known_errors": ["Against measurements, where the first method is judged by marks that were set beforehand. In these checks alone, a cell with any polar distortion counts as having a 1/ε of 0, since none of the measured crystals is ferroelectric.", "1/ε of titanates and KTaO₃ at room temperature, in r²SCAN+rVV10, PBEsol and the LDA: 5 values are off by a mean 46%, 61% and 32%, or with signs −43%, −61% and −12% (mark 20%). That misses. Scored again afterwards, with each polar cell's own permittivity: 5 values are off by a mean 36%, 42% and 32%, or with signs −33%, −41% and −12%.", "1/ε of rutile, titanates and BaZrO₃ under 50 K, in r²SCAN+rVV10, PBEsol and the LDA: 6 values are off by a mean 32%, 49% and 31%, or with signs −27%, −49% and −2.7% (mark 20%). That misses.", "1/ε between undoped oxides or their axes, in r²SCAN+rVV10, PBEsol and the LDA: 20 changes are off by 23%, 24% and 26% of their mean size (mark 50%); the sign is right in 20, 20 and 20 of 20 (mark 80%). That passes. Scored again afterwards, with each polar cell's own permittivity: 20 changes are off by 24%, 26% and 26% of their mean size; the sign is right in 20, 19 and 20 of 20.", "1/ε with doping or alloying, in rutile, perovskites and MgO, where Al in rutile has only a sign, in r²SCAN+rVV10, PBEsol and the LDA: 7 changes are off by 132%, 122% and 136% of their mean size (mark 50%); the sign is right in 8, 5 and 7 of 10 (mark 80%). That misses. Scored again afterwards, with each polar cell's own permittivity: 7 changes are off by 62%, 72% and 63% of their mean size; the sign is right in 8, 6 and 7 of 10.", "Whether a crystal, alloy or strained film is ferroelectric when cold, in r²SCAN+rVV10, PBEsol and the LDA: it's right in 17, 15 and 17 of 19 (mark 80%). That passes.", "Anatase's soft mode under strain, with no measurement on strained rutile, in r²SCAN+rVV10, PBEsol and the LDA: 3 changes are off by 113%, 121% and 62% of their mean size (mark 50%); the sign is right in 3, 3 and 3 of 3 (mark 100%). That misses.", "SrTiO₃'s permittivity between ±1 MV/cm at room temperature, from a fit that is probably extrapolated, and which of two directions in rutile a field lowers more, in r²SCAN+rVV10, PBEsol and the LDA: 1 value is off by 39%, 54% and 17%, or with signs 39%, 54% and 17% (mark 30%); the sign is right in 1, 1 and 1 of 1 (mark 100%). That misses.", "Undoped oxides' soft modes at room temperature, in r²SCAN+rVV10, PBEsol and the LDA: 11 values are off by a mean 17%, 27% and 15%, or with signs −14%, −27% and −9% (mark 15%). That misses.", "Lattice constants from rutile to RuO₂, IrO₂ and SnO₂, in r²SCAN+rVV10, PBEsol and the LDA: 6 changes are off by 10%, 17% and 16% of their mean size (mark 20%); the sign is right in 6, 6 and 6 of 6 (mark 100%). That passes.", "Undoped oxides' lattice constants at room temperature, in r²SCAN+rVV10, PBEsol and the LDA: 12 values are off by a mean 0.2%, 0.3% and 1.2%, or with signs −0.2%, −0.3% and −1.2% (mark 0.5%). That passes.", "Undoped oxides' optical permittivity, which for the first method is PBEsol's on its structure, in r²SCAN+rVV10, PBEsol and the LDA: 7 values are off by a mean 15%, 16% and 15%, or with signs 15%, 16% and 15% (mark 10%). That misses.", "Undoped oxides' gaps, mostly optical ones, in HSE06, the dielectric-dependent hybrid, r²SCAN+rVV10, PBEsol and the LDA: 18 values are off by a mean 8%, 6%, 29%, 42% and 40%, or with signs −2.6%, 3.0%, −29%, −42% and −40% (mark 10%); 11 changes are off by 38%, 20%, 38%, 48% and 43% of their mean size (mark 50%); the sign is right in 10, 11, 10, 9 and 10 of 11 (mark 80%). That passes.", "Undoped SrTiO₃ is slightly ferroelectric here in r²SCAN+rVV10 and PBEsol, but not in the LDA, so a change that undoes this can raise its permittivity. The real crystal isn't polar even when cold, because of its ions' quantum motion, which is left out here.", "A ferroelectric cell's permittivity is that of one frozen domain. So a dopant or strain that makes it more polar can lower it here, and yet raise it at room temperature, by bringing the Curie point nearer. No such permittivity has a check against measurements.", "A finer k-mesh moved a soft mode's force constant by up to 0.1 eV/Å² in rutile, anatase and SrTiO₃, which is about 3% of a permittivity of 100, and 30% of one of 1,000. Equivalent axes can differ by as much. Four cases were repeated whole on finer meshes, which moved their gaps by under 1%.", "In the first 63 repeats in Quantum ESPRESSO, with other potentials, PBEsol's 1/ε differed by a median 3%. Soft crystals differed more: KTaO₃'s permittivity was about 330 here and 2,500 there, and BaO's 109 and 75.", "A doped cell is one arrangement, and not an average over them. So the arrangement, and the cell's shape, can decide the sign of a change, and of a trend with the share.", "The learned potential slightly favours polar forms. Of the first 135 cells that were searched again from another seed, two ended lower, by 1 and 4 meV per formula unit. "], "doubts": ["Some of these results are doubtful; see the notes after them."], "static_permittivity_normal_to_the_film": {"r²SCAN+rVV10": 185, "PBEsol": 118, "LDA": 98.5}, "static_permittivity_along_a_b_c": {"r²SCAN+rVV10": [99.1, 259, 54.0], "PBEsol": [109, 156, 59.8], "LDA": [79.7, 130, 48.9]}, "mean_static_permittivity": {"r²SCAN+rVV10": 137, "PBEsol": 108, "LDA": 86.2}, "principal_static_permittivities": {"r²SCAN+rVV10": [53.6, 98.9, 259], "PBEsol": [59.0, 105, 161], "LDA": [48.2, 79.0, 131]}, "optical_permittivity_along_a_b_c": {"PBEsol on the r²SCAN+rVV10 structure": [5.65, 5.76, 5.74], "PBEsol": [5.62, 5.73, 5.7], "LDA": [5.62, 5.75, 5.72]}, "normal to the film": {"static_permittivity's_numerical_range": {"r²SCAN+rVV10": [135, "no upper bound"], "PBEsol": [110, 127], "LDA": [92.4, 110]}, "permittivity_between_fields_of_±1_MV_per_cm": {"r²SCAN+rVV10": 115, "PBEsol": 144, "LDA": 112}, "polarisation_gained_in_each_field_uC_per_cm2": {"r²SCAN+rVV10": [8.8, 11.44], "PBEsol": [7.45, 17.79], "LDA": [6.91, 12.76]}, "energy_stored_in_each_field_J_per_cm3": {"r²SCAN+rVV10": [3.75, 3.97], "PBEsol": [3.37, 5.02], "LDA": [3.2, 4.82]}}, "soft_mode_along_a_b_c_per_cm": {"r²SCAN+rVV10": [89, 26, 174], "PBEsol": [90, 96, 146], "LDA": [95, 102, 180]}, "its_share_of_the_ions'_permittivity": {"r²SCAN+rVV10": [0.16, 0.31, 0.47], "PBEsol": [0.25, 0.62, 0.14], "LDA": [0.17, 0.23, 0.34]}, "the_cell's_lowest_and_highest_optical_vibration_per_cm": {"PBEsol": [53, 814]}, "gap_eV": {"r²SCAN+rVV10": 2.37, "PBEsol": 2.04, "LDA": 2.03, "HSE06": 3.51, "dielectric-dependent hybrid": 3.57}, "dielectric-dependent_hybrid's_share_of_exact_exchange": 0.175, "space_group": {"r²SCAN+rVV10": "P1, with a polar distortion", "PBEsol": "P1, with a polar distortion", "LDA": "P1, with a polar distortion"}, "a_b_c_A": {"r²SCAN+rVV10": [3.861, 3.861, 3.865], "PBEsol": [3.853, 3.861, 3.86], "LDA": [3.819, 3.825, 3.825]}, "angles_deg": {"r²SCAN+rVV10": [90.0, 90.0, 90.1], "PBEsol": [89.9, 89.9, 90.1], "LDA": [89.9, 89.9, 90.1]}, "volume_per_formula_unit_A3": {"r²SCAN+rVV10": 57.62, "PBEsol": 57.42, "LDA": 55.87}, "mean_polar_shift_of_Ti_along_a_b_c_A": {"r²SCAN+rVV10": [0.001, 0.006, -0.006], "PBEsol": [0.003, 0.025, -0.006], "LDA": [0.003, 0.012, -0.005]}, "polarisation_of_the_ions'_shifts_by_formal_charges_uC_per_cm2": {"r²SCAN+rVV10": 1.1, "PBEsol": 4.1, "LDA": 2.3}, "mean_angle_at_the_anions_that_join_octahedra_deg": {"r²SCAN+rVV10": 172.1, "PBEsol": 169.3, "LDA": 169.6}, "as_a_film": {"normal_along_a_b_c": [0.71, 0.71, 0.0], "mean_stress_in_the_plane_GPa": {"r²SCAN+rVV10": -0.8, "PBEsol": -0.7, "LDA": -0.9}, "energy_over_the_stress-free_cell_meV_per_formula_unit": {"r²SCAN+rVV10": 2.1, "PBEsol": 1.9, "LDA": 3.2}}, "what_explains_them_in_r²SCAN+rVV10": {"by_element": {"Sr": {"mean_bond_A": 2.712, "shortest_bond_A": 2.588, "coordination": 11.3, "largest_shift_A": 0.08, "mean_PBEsol_born_charge_along_a_b_c_e": [2.59, 2.53, 2.65]}, "La": {"mean_bond_A": 2.667, "shortest_bond_A": 2.544, "coordination": 11.1, "largest_shift_A": 0.09, "mean_PBEsol_born_charge_along_a_b_c_e": [4.11, 4.39, 4.31]}, "Ti": {"mean_bond_A": 1.946, "shortest_bond_A": 1.917, "coordination": 6.0, "largest_shift_A": 0.03, "mean_PBEsol_born_charge_along_a_b_c_e": [6.33, 6.59, 6.51]}, "Al": {"mean_bond_A": 1.916, "shortest_bond_A": 1.912, "coordination": 6.0, "largest_shift_A": 0.0, "mean_PBEsol_born_charge_along_a_b_c_e": [3.91, 3.85, 3.98]}, "O": {"largest_shift_A": 0.31, "mean_PBEsol_born_charge_along_a_b_c_e": [-2.9, -2.97, -2.98]}}, "framework's_bonds": {"ideal": 24, "lost": 0, "new": 0}, "valence_edge": {"over_the_mean_potential_at_the_oxygen_cores_eV": 122.19, "elements'_shares": {"O": 0.97}}, "conduction_edge": {"over_the_mean_potential_at_the_oxygen_cores_eV": 124.56, "elements'_shares": {"Ti": 0.96}}}, "changes": {"from": "perovskite SrTiO₃ with 1 La for Sr and 1 Al for Ti in 4 formula units, in the lowest arrangement found, stress-free", "1000 over the mean static permittivity": {"r²SCAN+rVV10": -0.5, "PBEsol": 0.9, "LDA": 2.0, "methods_agree_on_the_sign": "no"}, "the gap, in eV": {"r²SCAN+rVV10": 0.01, "PBEsol": 0.0, "LDA": -0.01, "HSE06": 0.0, "dielectric-dependent hybrid": 0.0, "methods_agree_on_the_sign": "too close to tell"}}, "r²SCAN+rVV10_structure": {"cell_A": [[3.857, 3.857, 0.004], [3.865, -3.865, 0.0], [0.0, 0.0, -7.73]], "fractional_positions": {"Sr": "0.0007 0.9994 0.4924; 0.9999 0.0003 0.0099; 0.4995 0.5004 0.0068", "La": "0.5021 0.4986 0.4886", "Ti": "0.0006 0.4992 0.7534; 0.5009 0.9996 0.7510; 0.5003 0.0000 0.2479", "Al": "0.0001 0.4999 0.2497", "O": "0.9931 0.4968 0.4984; 0.0042 0.5035 0.0015; 0.2176 0.2167 0.7483; 0.5044 0.0053 0.5005; 0.2593 0.2646 0.2558; 0.4949 0.9964 0.9990; 0.2887 0.7126 0.7389; 0.2422 0.7533 0.2572; 0.7109 0.2876 0.7477; 0.7817 0.7840 0.7493; 0.7583 0.2460 0.2491; 0.7407 0.7356 0.2546"}}, "notes_on_the_results": {"doubts": ["In r²SCAN+rVV10 a vibration that carries a dipole is so soft that the static permittivity normal to the film is uncertain by more than 20%.", "The dopants have one of several orientations to the film, the same at every strain. In the stress-free cell, PBEsol's permittivity is 140 normal to this plane, and 87.0 to 154 over the planes that are equivalent without dopants or distortions.", "In PBEsol and the LDA a field of 1 MV/cm seems to switch the cell to another polarisation or form, which may even lie slightly lower, so the permittivity between the fields includes that jump, and may not be reversible.", "In r²SCAN+rVV10, PBEsol and the LDA the cell is polar, so its permittivity may be a frozen ferroelectric's, and far from that at room temperature.", "In r²SCAN+rVV10 a vibration is so flat that the space group, and the directions of any tilts or polarisation, aren't settled."]}, "run_times": ["a search with the learned potential PET-MAD, 2 runs (20 atoms): 79 to 117 s each on 16 vCPUs (AMD EPYC, Intel Xeon).", "PBEsol relaxation in VASP, 4 runs (20 atoms): 151 to 289 s each on 16 vCPUs (AMD EPYC, Intel Xeon).", "PBEsol forces on displaced atoms in VASP, 14 runs (20 atoms): 586 to 1,214 s each on 16 vCPUs (AMD EPYC, Intel Xeon).", "r²SCAN+rVV10 relaxation in VASP, 4 runs (20 atoms): 877 to 1,617 s each on 16 vCPUs (AMD EPYC, Intel Xeon).", "PBEsol permittivity and Born charges by perturbation theory in VASP, 3 runs (20 atoms): 465 to 1,219 s each on 16 vCPUs (AMD EPYC, Intel Xeon).", "r²SCAN+rVV10 forces on displaced atoms in VASP, 10 runs (20 atoms): 435 to 990 s each on 16 vCPUs (AMD EPYC, Intel Xeon).", "r²SCAN+rVV10 relaxation under constant forces in VASP, 3 runs (20 atoms): 541 to 1,288 s each on 16 vCPUs (AMD EPYC).", "r²SCAN+rVV10 levels on a fine mesh in VASP (20 atoms): 296 s on 16 vCPUs (AMD EPYC).", "PBEsol relaxation under constant forces in VASP, 2 runs (20 atoms): 226 to 838 s each on 16 vCPUs (AMD EPYC).", "PBEsol levels on a fine mesh in VASP, 3 runs (20 atoms): 118 to 194 s each on 16 vCPUs (AMD EPYC, Intel Xeon).", "LDA relaxation in VASP, 2 runs (20 atoms): 266 to 315 s each on 16 vCPUs (AMD EPYC, Intel Xeon).", "LDA forces on displaced atoms in VASP, 6 runs (20 atoms): 126 to 668 s each on 16 vCPUs (AMD EPYC, Intel Xeon).", "LDA permittivity and Born charges by perturbation theory in VASP (20 atoms): 795 s on 16 vCPUs (AMD EPYC).", "LDA relaxation under constant forces in VASP, 2 runs (20 atoms): 225 to 636 s each on 16 vCPUs (AMD EPYC).", "LDA levels on a fine mesh in VASP (20 atoms): 220 s on 16 vCPUs (AMD EPYC).", "HSE06 single point in VASP, 2 runs (20 atoms): 337 to 383 s each on 32 vCPUs (AMD EPYC).", "dielectric-dependent hybrid single point in VASP (20 atoms): 360 s on 32 vCPUs (AMD EPYC)."]}